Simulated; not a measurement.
{"formula": "Sn5Te6", "space_group": "R-3m", "property": "surface energy and work function", "of": {"face": "(0 1 -1 2)", "termination": "Sn, with Te at 0.27 Å, Te at 0.65 Å, Te at 1.05 Å, Sn at 1.33 Å, Sn at 1.68 Å and Sn at 2.04 Å beneath it as cut"}, "method": {"name": "r²SCAN+rVV10 on a slab", "program": "dft", "known_error": "In our r²SCAN tests, work functions were 0.2 eV too low on average and up to 0.7 (37 faces of 16 crystals), and five elements' mean surface energies within 21% of measurement; compounds' are untested."}, "notes": ["The surface stress is rough: in our test on one face of a metal, it went from 0.8 to 1.9 N/m with the mesh and the thickness.", "Layers, chains or molecules can stay where the learned potential left them, with forces under the limit, so the outer atoms' moves are unsure.", "The cut breaks 12.8 Sn–Te (2.96 to 3.31 Å) bonds per nm², for the two new faces together.", "The slab is bare and stoichiometric. A learned potential (PET-OMat) chose its cut and starting positions, from which r²SCAN+rVV10 relaxed it, with its middle held. A reconstruction may have been missed, and no other thickness was tried.", "The values leave out spin–orbit coupling."], "caution": "Some of these results are doubtful; see the notes after them.", "structure": {"cell": {"a": 4.34, "c": 64.353}, "sites": [["Sn", "3a", 0, 0, 0], ["Sn", "6c", 0, 0, 0.2744], ["Sn", "6c", 0, 0, 0.4524], ["Te", "6c", 0, 0, 0.0855], ["Te", "6c", 0, 0, 0.1897], ["Te", "6c", 0, 0, 0.3617]], "relaxed_in": "r²SCAN+rVV10", "starting_structure": "a calculated one, made by putting other elements into a structure from the Materials Project or the Crystallography Open Database and relaxing it with the learned potential PET-OMat", "slab": {"atoms": 33, "thickness_A": 11.2, "surface_cell": {"a": 4.34, "b": 21.6, "gamma": 90.0}}}, "values": {"surface_energy_J_per_m2": 0.42, "work_function_eV": 4.62, "tensile_surface_stress_averaged_over_directions_N_per_m": 0.4, "outer_atoms_move_out_from_slab_middle_A": {"Sn": -0.17}}, "ground_state": {"method": "r²SCAN+rVV10", "program": "dft", "energy_above_hull_meV_per_atom": 0, "magnetic_order": "none"}, "notes_on_the_results": {"notes": ["Relaxing forms new Te–Te bonds of 2.95 Å.", "It moves Te atoms by up to 1.1 Å, so the values are of a face that has rearranged, and may no longer end as it was cut.", "Another cut of this face gives 0.43 J/m²."]}, "run_times": {"this_property": ["The learned potential PET-OMat, first guess at the structure, which DFT may not use (11 atoms): 11 s on 4 vCPUs (AMD EPYC).", "The learned potential PET-OMat, screening and relaxations of candidate slabs, 3 runs (at most 112 atoms): from 90 s (1 face) to 4.9 min (15 faces) on 16 vCPUs, summing to 8.9 min.", "r²SCAN+rVV10 relaxation in a fixed cell (11 atoms, 81 k-points, cell with vacuum, 6 steps): 28 s on 4 vCPUs (AMD EPYC).", "r²SCAN+rVV10 single point, 2 runs (11 atoms): 19 s (169 k-points, cell with vacuum) and 98 s (676 k-points) on 4 vCPUs.", "r²SCAN+rVV10 relaxation in a fixed cell, 5 runs (cell with vacuum): from 51 s (33 atoms, 18 k-points, 7 steps) to 4.8 min (66 atoms, 10 k-points, 8 steps) on 16 vCPUs, summing to 16 min.", "r²SCAN+rVV10 single point (33 atoms, 39 k-points, cell with vacuum): 4 s on one H100 GPU.", "r²SCAN+rVV10 single point (11 atoms, 702 k-points): 3.8 min on 4 vCPUs (Intel Xeon 6975P-C).", "r²SCAN+rVV10 single point, 7 runs: from 66 s (22 atoms, 378 k-points) to 4.7 min (66 atoms, 21 k-points, cell with vacuum) on 16 vCPUs, summing to 17 min.", "Together these used 12 vCPU-hours and 4 s of an H100.", "These runs were for 6 cuts of its faces together."]}}